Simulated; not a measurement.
{"formula": "Ag3HfF7", "space_group": "Cm", "property": "relaxed structure and formation energy", "method": {"name": "r²SCAN", "program": "dft", "known_error": "On oxides and halides in our tests, it missed measured formation enthalpies by 0.07 eV per atom and volumes by 1% on average. Its competing phases and elements may have used any of our builds. Put on one zero, their energies agreed within 0.13 meV per atom in nine of ten, but about one magnetic run in fifty ended in another state."}, "notes": ["A learned potential took the relaxation's first steps, and DFT finished it. No distortion of lower symmetry was looked for, except any that an order of spins or orbitals brings, so the crystal may be unstable against one.", "The values with spin–orbit coupling rest on a further run, with no atom moved. All the others leave it out.", "The hull is built from a list of measured and predicted phases of these elements, in the same method. Most of those were relaxed by a learned potential and then loosely by DFT, which in a few left the potential's cell as it was.", "In our tests the cohesive energies of 22 transition metals missed by 0.4 eV per atom on average, and a compound carries its elements' errors in proportion.", "A label such as Ag1 counts that element's sites, in the structure's order.", "The formation energy is relative to fcc Ag, hcp Hf and F₂ molecules.", "Our list of phases has no other structure of this formula, so none was compared.", "r²SCAN puts Cu's and Ag's filled d levels too high, so such a compound's gap is typically 1 to 2 eV too narrow, and can close."], "caution": "Some of these results are doubtful; see the notes after them.", "structure": {"cell": {"a": 7.723, "b": 7.587, "c": 6.26, "beta": 119.99}, "sites": [["Ag", "2a", 0, 0, 0], ["Ag", "4b", 0.0086, 0.2142, 0.6043], ["Hf", "2a", 0.5547, 0, 0.1056], ["F", "2a", 0.3402, 0, 0.2049], ["F", "2a", 0.6288, 0, 0.8291], ["F", "2a", 0.8664, 0, 0.2779], ["F", "4b", 0.1432, 0.2883, 0.3343], ["F", "4b", 0.364, 0.1878, 0.8619]], "relaxed_in": "r²SCAN", "before_relaxation": {"source": "a calculated one from the Alexandria database", "space_group": "Cm", "cell": {"a": 7.755, "b": 8.038, "c": 6.397, "beta": 120.67}, "sites": [["Ag", "2a", 0, 0, 0], ["Ag", "4b", 0.024, 0.2135, 0.6219], ["Hf", "2a", 0.5678, 0, 0.1195], ["F", "2a", 0.3363, 0, 0.1885], ["F", "2a", 0.6473, 0, 0.8515], ["F", "2a", 0.8828, 0, 0.2967], ["F", "4b", 0.1548, 0.3075, 0.3602], ["F", "4b", 0.3863, 0.1832, 0.879]]}}, "values": {"formation_energy_eV_per_atom": -2.499, "energy_above_hull_meV_per_atom": 14, "cohesive_energy_eV_per_atom": 4.42, "band_gap_eV": 2.04, "gap_is_direct": false, "least_direct_gap_eV": 2.06, "density_g_per_cm3": 6.64, "volume_Å3_per_atom": 14.44, "magnetic_order": "none", "formation_energy_with_spin_orbit_eV_per_atom": -2.495, "band_gap_with_spin_orbit_eV": 1.95, "least_direct_gap_with_spin_orbit_eV": 1.99, "dimensions_of_bonding": 3, "is_polar": true, "nearest_neighbours_Å": {"Hf–F": 2.03, "Ag–F": 2.28}, "neighbours": {"Ag1": "7 F at 2.28 to 2.84 Å and 2 Ag at 2.99 Å", "Ag2": "6 F at 2.40 to 2.50 Å and 1 Ag at 2.99 Å", "Hf": "7 F at 2.03 to 2.09 Å", "F1": "1 Hf at 2.04 Å and 1 Ag at 2.28 Å (Hf–F–Ag 135°)", "F2, F3 and F5": "1 Hf at 2.07 to 2.09 Å and 3 Ag at 2.40 to 2.56 Å", "F4": "1 Hf at 2.03 Å and 3 Ag (1 at 2.45, 1 at 2.46 and 1 at 2.84 Å)"}, "shortest_distances_of_other_pairs_Å": {"Ag–Hf": 3.68}, "lowest_mixture_of_other_formulas": [{"formula": "Ag2HfF6", "space_group": "C2/c", "share_of_atoms": 0.818, "formation_energy_eV_per_atom": -2.814, "structure_is_by_analogy": true}, {"formula": "AgF", "space_group": "P6_3/mmc", "share_of_atoms": 0.182, "formation_energy_eV_per_atom": -1.159, "structure_is_from": "our own calculations"}], "energy_above_that_mixture_meV_per_atom": 14}, "notes_on_the_results": {"notes": ["In a separate calculation of its elastic constants at 0 K, a strain lowered the structure's energy, so it came out mechanically unstable. These values are for it undistorted.", "Through its 7 F, Ag1 shares edges with 4 Ag and 3 Hf, and corners with 4 Ag and 1 Hf. Through its 6 F, Ag2 shares edges with 4 Ag and 2 Hf, and corners with 4 Ag (Ag–F–Ag 73 to 120°) and 2 Hf. Through its 7 F, Hf shares edges with 7 Ag, and corners with 5 Ag.", "The AgF in the mixture lies 20 meV per atom below a measured form, which is in space group Fm-3m (COD 9008598).", "No moments survive from a start with parallel spins.", "The band gap is indirect, from the zone-boundary point k = (0, 1, 0) to Γ. The least direct gap lies at Γ. Here k is in the reciprocal axes of the conventional cell."]}, "run_times": {"relaxation_and_ground_state": ["The learned potential PET-MAD, first guess at the structure, which DFT may not use (11 atoms): 16 s on 4 vCPUs (AMD EPYC).", "r²SCAN single point, 3 runs (11 atoms): from 9 s (36 k-points) to 27 s (240 k-points) on 4 vCPUs (AMD EPYC), summing to 54 s.", "r²SCAN relaxation (11 atoms, 60 k-points, 8 steps): 21 s on 4 vCPUs (AMD EPYC).", "r²SCAN single point with band energies (11 atoms, 60 k-points, bands at 125 k-points): 10 s on 16 vCPUs (AMD EPYC).", "r²SCAN single point with band energies (11 atoms, 60 k-points, bands at 10 k-points): 12 s on 4 vCPUs (AMD EPYC).", "r²SCAN+SOC single point with band energies (11 atoms, 36 k-points, bands at 12 k-points): 10 s on 16 vCPUs (AMD EPYC).", "Together these used 12 vCPU-minutes."]}}